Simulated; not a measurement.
{"formula": "Rb3K4O2I3", "space_group": "Immm", "property": "effective masses", "method": {"name": "r²SCAN+rVV10 without spin–orbit coupling or phonons, as the bare bands' conductivity masses, averaged over each edge's carriers at 300 K", "program": "The DFT code and BoltzTraP2 26.3.1", "known_error": "In our tests against HSE06 with spin–orbit coupling, r²SCAN's mean masses were 8% off for the electrons of 12 semiconductors and 13% off for the holes of nine, which were mostly too light."}, "notes": ["A carrier's mass is the harmonic mean over directions.", "The distance to the next band is the least at one k-point, among the states within 0.1 eV of the edge.", "Values are capped at 50 mₑ. A heavier mass is only rough, and the interpolation's noise can make it far too light.", "The remaining notes are on the crystal's structure and ground state.", "The gap in r²SCAN+rVV10 is typically 20 to 30% too narrow, by our tests."], "structure": {"cell": {"a": 5.248, "b": 5.478, "c": 28.372}, "sites": [["Rb", "2a", 0, 0, 0], ["Rb", "4j", 0.5, 0, 0.4047], ["K", "4i", 0, 0, 0.1882], ["K", "4j", 0.5, 0, 0.098], ["O", "4i", 0, 0, 0.0988], ["I", "2c", 0.5, 0.5, 0], ["I", "4i", 0, 0, 0.313]], "relaxed_in": "r²SCAN+rVV10", "starting_structure": "a calculated one from the Alexandria database"}, "values": {"electron_mass_mₑ": 0.36, "electron_masses_by_direction_mₑ": {"along b": 0.32, "along a": 0.38, "along c": 0.39}, "electron_density_of_states_mass_mₑ": 0.36, "effective_density_of_conduction_states_at_300_K_per_cm3": 5.3e+18, "conduction_bottom_at": "Γ", "distance_to_the_next_conduction_band_eV": 0.57, "hole_mass_mₑ": 1.5, "hole_masses_by_direction_mₑ": {"along b": 0.54, "along a": 9.5, "along c": "over 50"}, "hole_density_of_states_mass_mₑ": 3.5, "effective_density_of_valence_states_at_300_K_per_cm3": 1.6e+20, "valence_top_at": "Γ", "distance_to_the_next_valence_band_eV": 0.03}, "ground_state": {"method": "r²SCAN+rVV10", "program": "dft", "energy_above_hull_meV_per_atom": 26, "magnetic_order": "none"}, "notes_on_the_results": {"notes": ["Holes, whose edge lies at Γ: 0.54 mₑ along b, 9.48 along a and 310 along c, with a harmonic mean of 1.52. Their density-of-states mass, with all bands and valleys, is 3.47 mₑ. At the edge's own wavevector, the next band lies 0.04 eV lower. Among the states within 0.1 eV of the edge, that vertical distance falls to about 0.03 eV."]}, "run_times": {"this_property": ["r²SCAN+rVV10 single point with band energies, 6 runs (12 atoms, 25 k-points): from 9 s (bands at 33 k-points) to 26 s (bands at 126 k-points) on 16 vCPUs, summing to 97 s.", "BoltzTraP2, band interpolation and Boltzmann transport (12 atoms, 7 bands, 429 irreducible k-points): 9 s on 4 vCPUs (Intel Xeon).", "Together these used 26 vCPU-minutes."]}}